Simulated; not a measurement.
{"formula": "La2PtAu3Ga4", "space_group": "P-4m2", "property": "Bader charges", "method": {"name": "r²SCAN, with Bader's analysis of the density", "program": "our DFT code", "known_error": "In our tests on over 100 crystals, our DFT code's and VASP's mean charges of an element differed by 0.01 e in the median, and by about 0.3 e at most, in perchlorates, where our DFT code's match a calculation with all the electrons."}, "notes": ["Sites are numbered by element in the order of the structure's list, and are given only where an element's atoms differ by 0.05 e or more.", "A Bader charge is not an oxidation state: in a salt it's usually smaller, and in an alloy it also counts how the atoms share the space.", "Our own script averages the atoms' charges, and gives any maximum of the density on a bond between two like atoms of a non-metal or metalloid to those atoms.", "Electrons between the atoms, as in an electride, count as an atom's unless the density has a maximum there.", "The values leave out spin–orbit coupling."], "values": {"mean_charges_e": {"La": 1.66, "Pt": -1.12, "Au": -1.2, "Ga": 0.35}, "charges_of_unlike_sites_e": {"Au1": -0.9, "Au2": -1.35, "Ga1": 0.31, "Ga2": 0.3, "Ga3": 0.39}, "mean_basin_volumes_Å3": {"La": 22.1, "Pt": 24.1, "Au": 25.2, "Ga": 15.3}}, "structure": {"cell": {"a": 4.443, "c": 10.387}, "sites": [["La", "2g", 0, 0.5, 0.2492], ["Pt", "1a", 0, 0, 0], ["Au", "1b", 0.5, 0.5, 0], ["Au", "2g", 0, 0.5, 0.6317], ["Ga", "1c", 0.5, 0.5, 0.5], ["Ga", "1d", 0, 0, 0.5], ["Ga", "2g", 0, 0.5, 0.8761]], "relaxed_in": "r²SCAN", "starting_structure": "a calculated one from the Alexandria database"}, "ground_state": {"method": "r²SCAN", "program": "our DFT code", "energy_above_hull_meV_per_atom": 27, "magnetic_order": "none"}, "run_times": {"this_property": ["Our DFT code, r²SCAN single point with Bader charges (10 atoms, 432 k-points): 47 s on 4 vCPUs (AMD EPYC)."]}}